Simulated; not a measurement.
{"formula": "Cs2Cd2S3", "space_group": "C2/m", "property": "band gap", "method": {"name": "HSE06, without phonons or spin–orbit coupling, but for the values that name the coupling", "program": "dft", "known_error": "In our tests on 150 semiconductors to which it gave 1 to 4 eV, HSE06 missed the measured gap by 0.3 eV on average, and was up to about 1 eV too narrow in ionic ones."}, "values": {"band_gap_eV": 2.47, "gap_type": "direct", "valence_top_at": "Γ", "conduction_bottom_at": "Γ", "least_direct_gap_eV": 2.47, "band_gap_with_spin_orbit_eV": 2.47}, "structure": {"cell": {"a": 14.136, "b": 4.253, "c": 8.664, "beta": 124.07}, "sites": [["Cs", "4i", 0.4352, 0, 0.6522], ["Cd", "4i", 0.1962, 0, 0.0775], ["S", "2a", 0, 0, 0], ["S", "4i", 0.1857, 0, 0.7599]], "relaxed_in": "r²SCAN+rVV10", "starting_structure": "a calculated one from the Alexandria database"}, "ground_state": {"method": "r²SCAN+rVV10", "program": "dft", "energy_above_hull_meV_per_atom": 29, "band_gap_eV": 1.85, "magnetic_order": "none"}, "notes_on_the_results": {"notes": ["Spin–orbit coupling doesn't change the gap in r²SCAN on this structure, and so is taken not to change HSE06's."]}, "run_times": {"this_property": ["HSE06 single point with band energies (7 atoms, 54 k-points, bands at 3 k-points): 11 s on 16 vCPUs (AMD EPYC).", "r²SCAN single point, 2 runs (7 atoms): 10 s (48 k-points) and 20 s (200 k-points) on 4 vCPUs (Intel Xeon).", "r²SCAN single point with band energies, 2 runs (7 atoms, 48 k-points): 15 s (bands at 11 k-points) and 19 s (bands at 87 k-points) on 4 vCPUs (Intel Xeon).", "r²SCAN+SOC single point with band energies (7 atoms, 48 k-points, with a search for the band edges over many further k-points): 12 s on 16 vCPUs (Intel Xeon).", "Together these used 10 vCPU-minutes.", "Of these, the runs added for a study of the band edges with spin–orbit coupling (methods run: r²SCAN, r²SCAN+SOC) used 7.5 vCPU-minutes.", "A calculation may also rest on runs that weren't added for it."]}}